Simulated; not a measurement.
{"formula": "Cs2U3S8", "space_group": "C2/m", "property": "relaxed structure and formation energy", "method": {"name": "r²SCAN+rVV10", "program": "dft", "known_error": "On compounds of Pa to Cm in our tests, with or without rVV10, it missed over 50 measured formation enthalpies by 0.07 to 0.08 eV per atom and 147 volumes by 2.2% on average. Its competing phases and elements may have used any of our builds. Put on one zero, their energies agreed within 0.13 meV per atom in nine of ten, but about one magnetic run in fifty ended in another state."}, "notes": ["A learned potential took the relaxation's first steps, and DFT finished it. No distortion of lower symmetry was looked for, except any that an order of spins or orbitals brings, so the crystal may be unstable against one.", "The values with spin–orbit coupling rest on a further run, with no atom moved and the spins started along c. All the others leave it out. With Pa to Cm we haven't tested the coupling's effect on the formation energy against measurement, and it can differ much between functionals and between programs.", "The hull is built from a list of measured and predicted phases of these elements, in the same method. Most of those were relaxed by a learned potential and then loosely by DFT, which in a few left the potential's cell as it was.", "In our tests the cohesive energies of Th to Cm missed by up to 1 eV per atom.", "A label such as U1 counts that element's sites, in the structure's order.", "The formation energy is relative to bcc Cs, α-U and orthorhombic S₈.", "Our list of phases has no other structure of this formula, so none was compared.", "A partly filled 5f shell has several states in r²SCAN, and a calculation can end in one that is up to 0.1 eV per atom above the lowest, with another gap and another ranking of the magnetic orders.", "The moments on uranium are the spins alone, without the orbital moment, which opposes the spin and is usually as large or larger. The real moments on uranium, and their order, may be quite different, or they may vanish.", "Uranium has no stable isotope, so this crystal is radioactive.", "Its two gaps alone don't show whether spin–orbit coupling has inverted the bands.", "r²SCAN+rVV10 can choose the wrong magnetic order, or give one to a crystal that really has none."], "values": {"formation_energy_eV_per_atom": -1.635, "energy_above_hull_meV_per_atom": 38, "cohesive_energy_eV_per_atom": 5.03, "band_gap_eV": 0.17, "gap_is_direct": true, "least_direct_gap_eV": 0.17, "density_g_per_cm3": 4.66, "volume_Å3_per_atom": 33.92, "magnetic_order": "ferrimagnetic", "kind_of_order_is_decided_in_this_method": true, "net_moment_μB_per_formula_unit": 2.0, "formation_energy_with_spin_orbit_eV_per_atom": -1.654, "band_gap_with_spin_orbit_eV": 0.11, "dimensions_of_bonding": 3, "is_polar": false, "nearest_neighbours_Å": {"U–S": 2.59, "Cs–S": 3.42}, "neighbours": {"Cs": "6 S at 3.42 to 3.59 Å [distorted CsS₆ trigonal prism]", "U1": "6 S (4 at 2.59 and 2 at 2.68 Å) [US₆ octahedron, angles 82 to 98°]", "U2": "6 S (2 at 2.60, 2 at 2.64 and 2 at 2.78 Å) [US₆ octahedron, angles 80 to 99°]", "S1": "3 U (1 at 2.68 and 2 at 2.78 Å) and 1 Cs at 3.54 Å", "S2": "2 U at 2.60 Å (98° apart) and 1 Cs at 3.44 Å", "S3": "2 U at 2.59 and 2.64 Å (102° apart) and 2 Cs at 3.42 and 3.59 Å"}, "shortest_distances_of_other_pairs_Å": {"U–U": 3.91}, "lowest_mixture_of_other_formulas": [{"formula": "CsU2S5", "space_group": "Immm", "share_of_atoms": 0.739, "formation_energy_eV_per_atom": -1.702, "structure_is_from": "Alexandria"}, {"formula": "Cs4U3S10", "space_group": "I4/mmm", "share_of_atoms": 0.262, "formation_energy_eV_per_atom": -1.594, "structure_is_from": "Alexandria"}], "energy_above_that_mixture_meV_per_atom": 38}, "structure": {"cell": {"a": 16.423, "b": 8.114, "c": 6.945, "beta": 107.65}, "sites": [["Cs", "4i", 0.2681, 0, 0.8327], ["U", "2a", 0, 0, 0], ["U", "4h", 0, 0.2588, 0.5], ["S", "4i", 0.0888, 0, 0.3939], ["S", "4i", 0.4008, 0, 0.5322], ["S", "8j", 0.0876, 0.2234, 0.8844]], "relaxed_in": "r²SCAN+rVV10", "before_relaxation": {"source": "a calculated one from the Open Quantum Materials Database", "space_group": "C2/m", "cell": {"a": 16.636, "b": 8.114, "c": 6.933, "beta": 107.49}, "sites": [["Cs", "4i", 0.2689, 0, 0.8294], ["U", "2a", 0, 0, 0], ["U", "4h", 0, 0.2559, 0.5], ["S", "4i", 0.0869, 0, 0.3972], ["S", "4i", 0.4043, 0, 0.5378], ["S", "8j", 0.0874, 0.2234, 0.8812]]}}, "notes_on_the_results": {"notes": ["Through its 6 S, each U shares edges with 4 U. That count leaves out Cs.", "The relaxed crystal is itself among the listed phases, one from OQMD.", "Against the structure on which the magnetic orders were first compared, the lowest one's relaxation shifts atoms by up to 0.06 Å.", "The band gap is direct, at the zone-boundary point k = (0.5, 0.5, −0.5). Both edges of the gap belong to the majority spin. r²SCAN puts the filled 5f levels of uranium too high and the empty ones too low, so the real gap may be much wider than r²SCAN's. Here k is in the reciprocal axes of the conventional cell."]}, "run_times": {"relaxation_and_ground_state": ["The learned potential PET-OMat, first guess at the structure, which DFT may not use (13 atoms): 10 s on 4 vCPUs (AMD EPYC).", "r²SCAN+rVV10 single point, 2 runs (13 atoms, 24 k-points, spin-polarised): 33 to 36 s each on 4 vCPUs (Intel Xeon).", "r²SCAN+rVV10 single point, 18 runs: from 12 s (13 atoms, 75 k-points, light settings) to 1.7 min (26 atoms, 50 k-points, spin-polarised, light settings) on 16 vCPUs, summing to 14 min.", "r²SCAN+rVV10 relaxation, 6 runs (spin-polarised): from 75 s (13 atoms, 84 k-points, 2 steps) to 54 min (26 atoms, 48 k-points, 11 steps) on 16 vCPUs, summing to 91 min.", "r²SCAN+rVV10 relaxation, 2 runs (26 atoms, spin-polarised): 24 min (24 k-points, 15 steps) and 27 min (48 k-points, 6 steps) on 32 vCPUs.", "r²SCAN+rVV10 single point, 2 runs (13 atoms, spin-polarised): 46 s (96 k-points, light settings) and 3.6 min (192 k-points) on 16 vCPUs.", "r²SCAN+rVV10 relaxation, with its SCF unconverged, 2 runs (26 atoms, spin-polarised): 3.6 min (48 k-points) and 7.9 min (24 k-points) on 16 vCPUs.", "r²SCAN+rVV10 single point with band energies, 4 runs (13 atoms, spin-polarised): from 16 s (30 k-points, bands at 15 k-points) to 54 s (84 k-points, bands at 45 k-points) on 16 vCPUs, summing to 2.2 min.", "r²SCAN+rVV10+SOC single point with band energies, 2 runs (13 atoms, 30 k-points): 20 s (bands at 15 k-points) and 67 s (with a search for the band edges over many further k-points) on 16 vCPUs.", "Together these used 61 vCPU-hours."]}}